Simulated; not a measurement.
{"formula": "Ca6CuSb2", "space_group": "P-62m", "property": "Bader charges", "method": {"name": "r²SCAN+rVV10, with Bader's analysis of the density", "program": "our DFT code", "known_error": "In our tests on over 100 crystals, our DFT code's and VASP's mean charges of an element differed by 0.01 e in the median, and by about 0.3 e at most, in perchlorates, where our DFT code's match a calculation with all the electrons."}, "notes": ["Sites are numbered by element in the order of the structure's list, and are given only where an element's atoms differ by 0.05 e or more.", "A Bader charge is not an oxidation state: in a salt it's usually smaller, and in an alloy it also counts how the atoms share the space.", "Our own script averages the atoms' charges, and gives any maximum of the density on a bond between two like atoms of a non-metal or metalloid to those atoms.", "Electrons between the atoms, as in an electride, count as an atom's unless the density has a maximum there.", "The values leave out spin–orbit coupling."], "structure": {"cell": {"a": 8.281, "c": 4.541}, "sites": [["Ca", "3f", 0.4116, 0, 0], ["Ca", "3g", 0.7536, 0, 0.5], ["Cu", "1a", 0, 0, 0], ["Sb", "2d", "1/3", "2/3", 0.5]], "relaxed_in": "r²SCAN+rVV10", "starting_structure": "a calculated one from the Alexandria database"}, "values": {"mean_charges_e": {"Ca": 1.27, "Cu": -3.12, "Sb": -2.27}, "charges_of_unlike_sites_e": {"Ca1": 1.32, "Ca2": 1.23}, "mean_basin_volumes_Å3": {"Ca": 17.2, "Cu": 57.1, "Sb": 54.6}}, "ground_state": {"method": "r²SCAN+rVV10", "program": "our DFT code", "energy_above_hull_meV_per_atom": 48, "magnetic_order": "none"}, "run_times": {"this_property": ["Our DFT code, r²SCAN+rVV10 single point with Bader charges (9 atoms, 396 k-points): 48 s on 4 vCPUs (AMD EPYC)."]}}